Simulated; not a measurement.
{"formula": "SrSn3O4", "space_group": "P-62c", "property": "refractive index and optical absorption", "method": {"name": "r²SCAN by independent particles, moved to HSE06's gap, without excitons, local fields, phonons or spin–orbit coupling", "program": "dft", "known_error": "In our tests on 54 crystals with direct gaps over 1.2 eV, it missed the refractive index measured below the gap by 3% on average, while Abbe numbers were about a quarter too high, and absorption near the edge was often only half the measured."}, "notes": ["The onsets share the error of HSE06's gap. In our tests on 31 oxides and halides of Zn, Cd, Ga, In, Ge, Sn or Sb, HSE06's gap was nearly always narrower than the measured one, by 0.55 eV on average.", "The remaining notes are on the crystal's structure and ground state.", "The gap in r²SCAN is typically 20 to 30% too narrow, by our tests."], "values": {"refractive_index_at_long_wavelengths": 2.37, "electronic_permittivity": 5.61, "refractive_index_at_589_nm": 2.59, "refractive_index_at_589_nm_by_polarisation": {"across c": 2.55, "along c": 2.67}, "birefringence_at_long_wavelengths": 0.082, "birefringence_at_589_nm": 0.118, "abbe_number": null, "onset_of_direct_absorption_at_1_per_μm_eV": 2.46, "onset_above_band_gap_eV": 0.11, "onset_of_direct_absorption_at_10_per_μm_eV": 3.36, "direct_absorption_at_589_nm_per_μm": 0, "efficiency_of_an_ideal_solar_cell_0.5_μm_thick_by_direct_absorption_percent": 13.4}, "structure": {"cell": {"a": 7.501, "c": 5.97}, "sites": [["Sr", "2c", "1/3", "2/3", 0.25], ["Sn", "6h", 0.3423, 0.1632, 0.25], ["O", "2d", "2/3", "1/3", 0.25], ["O", "6g", 0.3898, 0, 0]], "relaxed_in": "r²SCAN", "starting_structure": "a calculated one, made by putting other elements into a structure from the Materials Project or the Crystallography Open Database and relaxing it with the learned potential PET-OMat"}, "ground_state": {"method": "r²SCAN", "program": "dft", "energy_above_hull_meV_per_atom": 72, "magnetic_order": "none"}, "notes_on_the_results": {"notes": ["Every transition is moved up by 0.34 eV, which makes the least direct gap 2.35 eV, as in HSE06. That is also its band gap.", "The transition across r²SCAN's least direct gap, at Γ, is forbidden or nearly so: its Kane energy 2|p|²/m is under 0.01 eV. The first transition at that point whose mean Kane energy is 1 eV or more lies 0.15 eV higher.", "Some polarisation reaches 1 per μm at 2.38 eV, and at 2.49 eV all of them do, a spread of 0.11 eV. By axis, it is first reached at 2.49 eV across c and 2.38 eV along c.", "Up to 9 eV, the mean ε₂, smoothed, has peaks of 11 at 4.2 eV and 4.2 at 7.5 eV.", "The mean index rises by 0.2937 from 656 to 486 nm, for an Abbe number of 5.4, which doesn't count, since the crystal absorbs at or near those wavelengths.", "Sunlight (AM1.5G) offers 8.3 mA/cm² above the band gap of 2.35 eV, of which a film 500 nm thick on a mirror, with no reflection at its front, absorbs 7.1. With only the radiative loss of a perfect absorber with that gap, a film's efficiency would be 13.4%."]}, "run_times": {"this_property": ["HSE06 single point (16 atoms, 36 k-points): 13 s on 16 vCPUs (Intel Xeon).", "r²SCAN single point with independent-particle optics, 2 runs (16 atoms, 80 k-points): 15 s (1 k-point for the optics, 36 empty bands) and 7.7 min (68 empty bands) on 4 vCPUs (AMD EPYC).", "Together these used 35 vCPU-minutes."]}}